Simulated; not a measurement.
{"formula": "K2Cu3MgF12", "space_group": "R-3m", "property": "band gap", "method": {"name": "HSE06, without phonons or spin–orbit coupling", "program": "dft", "known_error": "In our tests HSE06 and r²SCAN disagreed on which magnets are half-metals, as on Co₂MnSi and Co₂FeSi, and we have no test of one spin's gap against measurement."}, "notes": ["HSE06 exaggerates a metal's splitting of the spins, and can make a half-metal of one that really has no such gap, or no moments.", "The calculation keeps the crystal's symmetry, so it could miss a gap that needs orbitals or charges to order, or atoms to pair.", "The remaining notes are on the crystal's structure and ground state.", "Without a U, r²SCAN can turn an insulating oxide or halide with moments into a metal.", "r²SCAN can give a metal moments that are too large, or that the real one lacks, and can choose the wrong order."], "caution": "The crystal's structure or ground state is in some doubt; see the notes after the results.", "structure": {"cell": {"a": 7.21, "c": 17.13}, "sites": [["K", "6c", 0, 0, 0.352], ["Cu", "9d", 0.5, 0, 0.5], ["Mg", "3a", 0, 0, 0], ["F", "18h", 0.1281, 0.8719, 0.1903], ["F", "18h", 0.1341, 0.8659, 0.9398]], "relaxed_in": "r²SCAN", "starting_structure": "a calculated one from the Alexandria database"}, "values": {"band_gap_eV": 0.0, "gap_of_one_spin_eV": 2.23}, "ground_state": {"method": "r²SCAN", "program": "dft", "energy_above_hull_meV_per_atom": 7, "band_gap_eV": 0.0, "magnetic_order": "ferrimagnetic", "kind_of_order_is_decided_in_this_method": false}, "notes_on_the_results": {"notes": ["The bands touch, cross or nearly do, so any gap is under 0.05 eV.", "The band edges aren't followed once the gap has closed, so how far the bands overlap or have crossed is unknown.", "It is a half-metal in HSE06: the majority spin has a gap of 2.23 eV, with the Fermi level about 2.1 eV above the gap's lower edge.", "In r²SCAN it isn't a half-metal.", "The remaining notes are on the crystal's structure and ground state.", "The magnetic order is undecided, since the lowest states are too close to rank with confidence.", "In its magnetic order, a distortion strains the crystal by up to 1.0% and shifts atoms by up to 0.05 Å, which is averaged out in the structure that is given.", "The ground state's Fermi level lies about 0.4 eV above a gap of about 0.7 eV, with 1 electron between them for every 18 atoms."]}, "run_times": {"this_property": ["HSE06 single point with band energies, 2 runs (18 atoms, 4×4×4 k-mesh, bands at 2 k-points, spin-polarised): 78 s to 2.6 min each on 16 vCPUs.", "PBEsol+U single point, 2 runs (18 atoms, 2×2×2 k-mesh, spin-polarised): 10 s each on 4 vCPUs (Intel Xeon).", "PBEsol+U search for the lowest filling of the orbitals (18 atoms, 2×2×2 k-mesh, spin-polarised, light settings): 87 s on 4 vCPUs (Intel Xeon).", "Together these used 70 vCPU-minutes."]}}